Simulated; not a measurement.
{"formula": "NaLi2Rh3O6", "space_group": "C2/m", "property": "effective masses", "method": {"name": "r²SCAN without spin–orbit coupling or phonons, as the bare bands' conductivity masses, averaged over each edge's carriers at 300 K", "program": "The DFT code and BoltzTraP2 26.3.1"}, "notes": ["A carrier's mass is the harmonic mean over directions.", "The distance to the next band is the least at one k-point, among the states within 0.1 eV of the edge.", "Coordinates of k are in the reciprocal axes of the conventional cell.", "The remaining notes are on the crystal's structure and ground state.", "In our tests on compounds of Rh, Ir, Pd, Pt or Au with oxygen or a halogen, the gap in r²SCAN was typically 30 to 50% narrower than HSE06's, which may itself be too wide."], "caution": "Some of these results are doubtful; see the notes after them.", "values": {"electron_mass_mₑ": 1.4, "electron_masses_by_direction_mₑ": {"along b": 0.92, "at 16° from the normal to the ab plane": 1.4, "at 16° from a": 3.2}, "electron_density_of_states_mass_mₑ": 3.2, "effective_density_of_conduction_states_at_300_K_per_cm3": 1.4e+20, "conduction_bottom_at": "near k = (0, 0.28, 0.5)", "distance_to_the_next_conduction_band_eV": 0.15, "hole_mass_mₑ": 6.2, "hole_masses_by_direction_mₑ": {"along b": 4.2, "at 25° from the normal to the ab plane": 5.8, "at 2° from [10−1]": 15}, "hole_density_of_states_mass_mₑ": 13, "effective_density_of_valence_states_at_300_K_per_cm3": 1.1e+21, "valence_top_at": "near k = (0.67, 0, 0.11)", "distance_to_the_next_valence_band_eV": 0.06}, "structure": {"cell": {"a": 13.129, "b": 3.072, "c": 6.018, "beta": 101.44}, "sites": [["Na", "2a", 0, 0, 0], ["Li", "4i", 0.3308, 0, 0.6588], ["Rh", "2c", 0, 0, 0.5], ["Rh", "4i", 0.3333, 0, 0.1675], ["O", "4i", 0.1612, 0, 0.5976], ["O", "4i", 0.1758, 0, 0.0682], ["O", "4i", 0.4941, 0, 0.2744]], "relaxed_in": "r²SCAN", "starting_structure": "a calculated one from the Alexandria database"}, "ground_state": {"method": "r²SCAN", "program": "dft", "energy_above_hull_meV_per_atom": 15, "magnetic_order": "none"}, "notes_on_the_results": {"notes": ["The gap of these bands, 1.71 eV, is well under HSE06's with spin–orbit coupling, 3.21, but HSE06 can overstate the gaps of such compounds, so either may be the nearer."], "on_the_method": {"known_error": "We have no test on bands as narrow as its holes', whose masses depend strongly on the functional, and whose real carriers often hop as small polarons."}}, "run_times": {"this_property": ["r²SCAN single point with band energies, 2 runs (12 atoms, 80 k-points): 14 s (bands at 2 k-points) and 18 s (bands at 128 k-points) on 4 vCPUs (Intel Xeon).", "r²SCAN single point with band energies, 4 runs (12 atoms, 80 k-points): from 5 s (bands at 269 k-points) to 12 s (bands at 320 k-points) on 16 vCPUs, summing to 34 s.", "BoltzTraP2, band interpolation and Boltzmann transport (12 atoms, 6 bands, 652 irreducible k-points): 13 s on 4 vCPUs (AMD EPYC).", "Together these used 12 vCPU-minutes."]}}